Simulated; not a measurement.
{"conductor": "RuAl (CsCl type)", "grain_boundary": "asymmetric 35.4° boundary (1 -4 1)/(-11 -4 5) (Σ27)", "guest": "Ru in place of Al", "series": ["Ru in place of Al at the asymmetric 35.4° boundary (1 -4 1)/(-11 -4 5) (Σ27) of RuAl (CsCl type)", "7.06 guests per nm² at the asymmetric 35.4° boundary (1 -4 1)/(-11 -4 5) (Σ27) of RuAl (CsCl type)"], "method_of_the_energies": "Plane-wave PAW DFT in our DFT code, at 0 K, without vibrations or spin–orbit coupling. The periodic cell has 258 atoms, and two boundaries about 16 Å apart, which an inversion makes alike. r²SCAN relaxed its atoms (to 0.015 eV/Å, on a coarser mesh, and without the program's test for saddles) and its third vector. The energies are single points on a mesh of 18 k-points in the whole zone, in a single layer along the normal, with a Gaussian smearing of 0.15 eV extrapolated to none, and with the search for lower electronic states on. Those in PBEsol and RPBE are on r²SCAN's structures, scaled evenly to each method's own bulk volume. The plane waves fade out smoothly around 450 eV in r²SCAN, 450 eV in PBEsol and 450 eV in RPBE. The segregation energy is the mean cost of moving a guest to the boundary from the perfect crystal, so a negative one favours the boundary. In the perfect crystal the guest is the same antisite, which needn't be the way in which the crystal takes up that excess. That cell is fixed, and has 144 sites and 70 k-points. Any of the host's formula units that are gained or lost count at the bulk's energy. The clean boundary has the same cutoffs and k-points.", "method_of_the_resistance": "Landauer transmission at zero bias between two semi-infinite perfect crystals, from plane-wave PAW DFT in our DFT code, in r²SCAN, PBEsol and LAK (the meta-GGA of Lebeda, Aschebrock and Kümmel), all on one structure. The junction's potential comes from a slab of 386 atoms, with about 15 Å or more of each crystal, k-points that span 38 Å or more, a Gaussian smearing of 0.1 eV and no search for lower electronic states. Each crystal's potential comes from a bulk run of its own. The plane waves fade out smoothly around 450 eV in r²SCAN, 360 eV in PBEsol and 570 eV in LAK. The conductance per area, G, is averaged over the electrons' energies at 300 K, with the atoms at rest, and is summed over 42 inequivalent k-points in r²SCAN, on a fixed mesh of 10×8. With G₁ and G₂ the perfect crystals' ballistic conductances, the specific resistance is 1/G − (1/G₁ + 1/G₂)/2, a formula that takes the arriving electrons' directions to be randomised. 1 fΩ m² is 10⁻¹⁵ Ω m². The junction is one boundary of the periodic cell, cut midway to the next on each side, and not relaxed again. The program's second, refined self-consistent run was left out.", "structure_found_by": "The clean boundary is the lowest that r²SCAN relaxed after a search on learned potentials. Each of its repeats was given 8 guests. 4 independent searches, and one more from their best, made 10,721 trials on the learned NEP89 and PET-MAD-XS, many with annealing, that varied the guests' places and the host's atoms. The learned PET-MAD ranked the best, and another learned potential annealed the lowest again. r²SCAN relaxed 22 candidates, and this is the lowest that ended soundly, as the relaxation's mesh ranked them. No larger repeat was tried, and the search kept the boundary to a layer about 10 Å thick. The host could rebuild, so the added resistance includes any change of the host's own form, and the segregation energy any gain that the clean boundary's search had missed. A guest here is one more Ru atom and one Al atom fewer, on no fixed site.", "tests": "For three lone O and C atoms at such boundaries in Ru and Cu, finer meshes at the boundary changed the segregation energy by at most 0.025 eV (2.5%). A finer sum over k-points, with 15 Å of each crystal in place of 11, changed the added resistance by at most 3% of itself. Thicker grains weren't tested with a guest. Without one, grains about 1.7 times as thick changed the resistance by 7% in MoSi2, by 4% in Cu and by under 2% in seven other conductors. On 15 ordered grain boundaries in 11 conductors, 25 Å of each crystal in the slab changed the resistance by at most 0.5%. As a second code, SIESTA with TBtrans repeated 21 of our smaller general boundaries and faults in PBEsol, on the same structures and by the same formula. Of those, 9 had guests, and all were drawn at random. Our DFT code's whole resistance differed from SIESTA's by a median 0.9%, and by at most 19%.", "lab_check": "We found no usable measurement of what a known amount of an impurity adds to a boundary's resistance. On elemental metals' clean boundaries this method missed its lab check, as in earlier studies, since real polycrystals resisted up to several times as much. These energies haven't been compared with measurements.", "geometry": {"chosen": "At random, from the boundaries with unlike planes on the two sides that fit a small periodic cell, are turned by over 15° and lie over 10° from a symmetric one, leaving out those near Σ3 to Σ11. It stands for a general boundary, but isn't a draw from a real film's.", "lower grain": {"plane": "(1 -4 1)", "along_x": "[-1 -1 -3]"}, "upper grain": {"plane": "(-11 -4 5)", "along_x": "[-1 -1 -3]"}, "disorientation_deg": 35.4, "that_smallest_equivalent_rotation's_axis_from_the_boundary's_normal_deg": 18, "sigma": 27, "largest_strain_of_either_grain_in_the_plane_percent": 0.0, "r²SCAN_lattice_constants_A": [2.983, 2.983, 2.983]}, "doubts": ["The added resistance includes any change of the host's own form, which wasn't told apart from the guests' effect.", "Some of these results are doubtful; see the notes after them."], "guests_per_nm2": 7.06, "Ru_atoms_beyond_the_formula's_per_nm2": 14.1, "segregation_energy_eV": {"r²SCAN": -0.47, "PBEsol": -0.81, "RPBE": -0.67}, "resistance": {"r²SCAN": {"specific_resistance_fOhm_m2": 1.95, "conductance_per_fOhm_m2": 0.3699, "perfect_crystal's_ballistic_conductance_per_fOhm_m2": {"lower grain": 1.31, "upper grain": 1.36}, "percent_of_channels_reflected": {"lower grain": 71.7, "upper grain": 72.8}, "percent_that_must_reflect_for_want_of_a_channel_at_the_same_wavevector_of_this_cell": {"lower grain": 2.0, "upper grain": 6.0}, "change_in_the_resistance_on_every_other_k_point_percent": 0.6}, "PBEsol": {"specific_resistance_fOhm_m2": 1.87, "conductance_per_fOhm_m2": 0.3824, "perfect_crystal's_ballistic_conductance_per_fOhm_m2": {"lower grain": 1.32, "upper grain": 1.36}, "percent_of_channels_reflected": {"lower grain": 71.0, "upper grain": 71.8}, "percent_that_must_reflect_for_want_of_a_channel_at_the_same_wavevector_of_this_cell": {"lower grain": 2.0, "upper grain": 5.0}, "change_in_the_resistance_on_every_other_k_point_percent": 0.5}, "LAK": {"specific_resistance_fOhm_m2": 2.06, "conductance_per_fOhm_m2": 0.3554, "perfect_crystal's_ballistic_conductance_per_fOhm_m2": {"lower grain": 1.3, "upper grain": 1.35}, "percent_of_channels_reflected": {"lower grain": 72.7, "upper grain": 73.7}, "percent_that_must_reflect_for_want_of_a_channel_at_the_same_wavevector_of_this_cell": {"lower grain": 2.0, "upper grain": 6.0}, "change_in_the_resistance_on_every_other_k_point_percent": 0.5}}, "its_range_across_methods_as_percent_of_their_mean": 9.8, "resistivity_that_one_such_boundary_across_a_line_every_10_nm_would_add_uOhm_cm": {"r²SCAN": 19.5, "PBEsol": 18.7, "LAK": 20.6}, "the_clean_boundary": {"r²SCAN_energy_J_m2": 1.78, "specific_resistance_fOhm_m2": {"r²SCAN": 1.66, "PBEsol": 1.56, "LAK": 1.77}}, "added_resistance": {"fOhm_m2": {"r²SCAN": 0.3, "PBEsol": 0.3, "LAK": 0.29}, "as_percent_of_the_clean": {"r²SCAN": 17.9, "PBEsol": 19.4, "LAK": 16.3}, "agreement": "Every method has the resistance rise.", "fOhm_m2_on_every_other_k_point": {"r²SCAN": 0.31, "PBEsol": 0.31, "LAK": 0.29}}, "the_boundary": {"about": "In r²SCAN, against the perfect crystal with as many atoms, so that the excess volume and the changes in pairs include the change of composition. An atom is disturbed if its dozen or so nearest neighbours lie, as a root mean square, over 0.26 Å from their places on either side, where one of the wrong element counts as missing. A guest's neighbours reach to 1.25 times its shortest bond to another element, allowing for the atoms' sizes.", "the_guest_in_the_bulk": {"sort": "in an atom's place", "neighbours_A": [["Ru", 2.59], ["Ru", 2.59], ["Ru", 2.59], ["Ru", 2.59], ["Ru", 2.59], ["Ru", 2.59], ["Ru", 2.6], ["Ru", 2.6], ["Al", 2.98], ["Al", 2.98], ["Al", 2.98], ["Al", 2.99], ["Al", 2.99], ["Al", 2.99]], "Voronoi_volume_A3": 13.4, "Bader_charge_e": 0.07}, "host's_atoms_gained_by_each_repeat": -2, "with_the_guests": {"repeat's_area_A2": 113.3, "excess_volume_A3_per_A2": 0.39, "disturbed_atoms_per_nm2": 54.7, "thickness_of_their_layer_A": 9.4, "change_in_pairs_within_2.78_A_per_nm2": {"Al–Al": 2.6, "Al–Ru": -77.7, "Ru–Ru": 62.7}, "shortest_distances_A": {"Al–Al": {"here": 2.76, "in_the_bulk": 2.98}, "Al–Ru": {"here": 2.41, "in_the_bulk": 2.58}, "Ru–Ru": {"here": 2.34, "in_the_bulk": 2.98}}, "roomiest_hole's_distance_to_its_atoms_A": {"here": 2.11, "in_the_bulk": 1.67}}, "clean": {"repeat's_area_A2": 113.3, "excess_volume_A3_per_A2": 0.39, "disturbed_atoms_per_nm2": 41.5, "thickness_of_their_layer_A": 7.6, "change_in_pairs_within_2.78_A_per_nm2": {"Al–Al": 8.8, "Al–Ru": -36.2, "Ru–Ru": 13.2}, "shortest_distances_A": {"Al–Al": {"here": 2.59, "in_the_bulk": 2.98}, "Al–Ru": {"here": 2.34, "in_the_bulk": 2.58}, "Ru–Ru": {"here": 2.5, "in_the_bulk": 2.98}}, "roomiest_hole's_distance_to_its_atoms_A": {"here": 2.19, "in_the_bulk": 1.67}}}, "structure": {"repeat_in_the_plane_A": [[9.8936, 0.0, 0.0], [-4.4971, 11.4477, 0.0]], "lower_crystal": {"fills_the_heights_below_A": -0.352, "vectors_A": [[1.7988, 3.8159, 0.0], [-8.0948, 3.8159, 0.0], [-2.6983, -1.06, 0.7031]], "atoms_A": [["Ru", 5.846, 6.572, 0.703], ["Al", 3.598, 7.632, 0.0]]}, "atoms_between_A": [["Ru", 6.758, 3.826, -0.015], ["Al", 3.597, 7.623, -0.01], ["Al", 0.0, 0.0, 0.0], ["Ru", 4.947, 0.0, 0.0], ["Al", 1.799, 3.824, 0.01], ["Ru", -1.361, 7.622, 0.015], ["Al", 2.703, 10.38, 0.686], ["Al", -0.897, 2.765, 0.702], ["Ru", 5.845, 6.567, 0.706], ["Ru", -2.24, 10.373, 0.706], ["Ru", 4.054, 2.764, 0.707], ["Al", 0.889, 6.574, 0.71], ["Ru", 4.949, 9.316, 1.403], ["Ru", 1.356, 1.697, 1.408], ["Al", 6.303, 1.712, 1.408], ["Al", -0.003, 9.311, 1.409], ["Ru", 3.142, 5.519, 1.413], ["Al", -1.814, 5.528, 1.435], ["Ru", 8.567, 0.63, 2.08], ["Al", 3.623, 0.626, 2.087], ["Ru", 2.244, 8.258, 2.1], ["Al", 5.412, 4.452, 2.106], ["Ru", 0.436, 4.468, 2.118], ["Al", -2.715, 8.253, 2.135], ["Ru", 1.378, 11.007, 2.78], ["Al", -3.584, 10.989, 2.782], ["Al", 2.689, 3.402, 2.811], ["Al", 4.49, 7.234, 2.819], ["Ru", 7.662, 3.416, 2.819], ["Ru", -0.47, 7.207, 2.852], ["Al", 0.002, 2.345, 3.493], ["Al", 3.596, 9.936, 3.494], ["Ru", -1.353, 9.929, 3.526], ["Ru", 4.972, 2.344, 3.544], ["Al", 1.755, 6.187, 3.548], ["Ru", 6.703, 6.155, 3.594], ["Al", 7.25, 1.261, 4.118], ["Ru", 2.285, 1.244, 4.165], ["Ru", 4.033, 5.136, 4.204], ["Al", 0.902, 8.919, 4.207], ["Ru", 5.817, 8.885, 4.267], ["Al", -0.95, 5.138, 4.272], ["Al", 4.525, 0.136, 4.792], ["Ru", 9.454, 0.172, 4.857], ["Ru", 1.308, 4.1, 4.922], ["Al", 6.25, 4.063, 4.922], ["Ru", 3.11, 7.855, 4.965], ["Al", -1.873, 7.854, 4.974], ["Al", 3.558, 3.042, 5.506], ["Al", -2.738, 10.535, 5.59], ["Ru", 2.243, 10.649, 5.643], ["Ru", 8.448, 3.019, 5.65], ["Ru", 0.351, 6.882, 5.746], ["Al", 5.287, 6.84, 5.76], ["Al", 0.907, 1.885, 6.057], ["Ru", 5.933, 1.781, 6.258], ["Al", 2.659, 5.774, 6.3], ["Al", 4.498, 9.53, 6.359], ["Ru", -0.491, 9.565, 6.442], ["Ru", 7.459, 5.77, 6.52], ["Ru", 3.218, 0.806, 6.844], ["Al", 8.265, 0.808, 6.868], ["Al", 1.802, 8.649, 6.939], ["Al", -0.121, 4.791, 6.964], ["Ru", -3.18, 8.523, 7.231], ["Ru", 2.175, 3.638, 7.664], ["Ru", 6.887, 3.676, 7.748], ["Ru", -3.855, 11.385, 7.777], ["Ru", 0.86, 11.201, 7.896], ["Al", -1.089, 7.42, 7.898], ["Ru", 3.695, 7.501, 7.943], ["Ru", 4.505, 2.636, 8.016], ["Ru", -0.123, 2.62, 8.136], ["Ru", 4.746, 5.102, 8.229], ["Ru", -1.501, 10.401, 8.633], ["Ru", 3.711, 10.331, 8.735], ["Ru", 7.147, 1.354, 8.964], ["Ru", 2.2, 1.405, 9.112], ["Ru", 0.758, 8.509, 9.132], ["Ru", 6.987, 5.994, 9.268], ["Al", 1.99, 5.995, 9.277], ["Al", 5.528, 8.217, 9.356], ["Ru", 8.12, 3.586, 9.847], ["Ru", 3.261, 3.784, 9.986], ["Ru", 4.813, 1.595, 10.093], ["Ru", -0.419, 1.33, 10.157], ["Ru", -2.03, 8.527, 10.231], ["Al", -3.511, 10.684, 10.31], ["Ru", 1.54, 10.86, 10.336], ["Al", 2.938, 8.506, 10.423], ["Ru", 4.308, 6.283, 10.519], ["Al", -0.641, 6.341, 10.565], ["Ru", 5.696, 4.074, 10.626], ["Ru", 0.62, 4.057, 10.693], ["Ru", -1.158, 11.248, 11.235], ["Ru", 6.991, 1.932, 11.396], ["Al", 1.96, 1.966, 11.45], ["Al", 3.766, 11.075, 11.478], ["Al", 0.159, 9.009, 11.62], ["Ru", 5.122, 8.982, 11.629], ["Ru", 1.55, 6.822, 11.691], ["Al", 6.492, 6.842, 11.791], ["Ru", 7.837, 4.667, 12.056], ["Al", 2.866, 4.723, 12.226], ["Ru", 4.292, 2.528, 12.355], ["Al", -0.607, 2.497, 12.436], ["Ru", 0.627, 0.208, 12.629], ["Al", 5.502, 0.217, 12.689], ["Al", -2.496, 9.48, 12.739], ["Ru", 2.406, 9.481, 12.78], ["Ru", -1.175, 7.29, 12.936], ["Al", 3.758, 7.307, 13.029], ["Ru", 5.179, 5.15, 13.163], ["Al", 0.232, 5.168, 13.223], ["Ru", 1.566, 2.986, 13.596], ["Al", 6.477, 3.028, 13.646], ["Ru", 7.819, 0.782, 13.737], ["Al", 2.884, 0.742, 13.757], ["Ru", -0.314, 9.985, 13.949], ["Al", 4.628, 9.997, 14.013], ["Al", 1.061, 7.811, 14.15], ["Ru", 6.011, 7.825, 14.17], ["Ru", 2.433, 5.68, 14.481], ["Al", 7.366, 5.688, 14.488], ["Ru", -1.15, 3.504, 14.668], ["Al", 3.813, 3.519, 14.737], ["Ru", 5.102, 1.279, 14.935], ["Al", 0.16, 1.263, 14.955], ["Ru", -2.98, 10.478, 15.112], ["Al", 1.966, 10.5, 15.114], ["Al", -1.649, 8.305, 15.375], ["Ru", 3.298, 8.318, 15.413]], "upper_crystal": {"fills_the_heights_above_A": 15.509, "vectors_A": [[-9.8936, 0.0, 0.0], [4.4971, -11.4477, 0.0], [-3.5977, -2.1906, 0.2344]], "atoms_A": [["Ru", 3.32, 8.34, 15.391], ["Al", 1.072, 7.845, 14.22]]}}, "notes_on_the_results": {"doubts": ["Moments lower the guest's cell of the bulk by 0.44 eV in r²SCAN (with up to 1.4 μB), 0.11 eV in PBEsol (with up to 1.2 μB) and 0.19 eV in RPBE (with up to 1.3 μB). Every method finds them, so they may well be real. The energy takes that state, unrelaxed, but the structure and the resistance are those of the higher state without spin."]}, "run_times": ["search for the boundary's low forms, on the learned potentials NEP89, PET-MAD-XS and PET-MAD, 5 runs: 6,250 to 6,332 s each on 32 vCPUs (AMD EPYC).", "anneals by molecular dynamics, and relaxations with a learned potential, and not DFT, 3 runs (254 to 262 atoms): 372 to 415 s each on one shared H100.", "r²SCAN relaxation of a form of the boundary, in our DFT code, 22 runs (254 to 262 atoms): 166 to 698 s each on 16 vCPUs (AMD EPYC, AMD EPYC 9755, Intel Xeon, Intel Xeon 6975P-C, Intel Xeon Platinum 8488C).", "r²SCAN relaxation of the guest in the perfect crystal, in our DFT code (144 atoms): 10 s on one H200.", "r²SCAN single point of the perfect supercell, in our DFT code, 2 runs (144 atoms): 6 to 78 s each on one H200.", "r²SCAN single point of the guest in the perfect crystal, in our DFT code (144 atoms): 65 s on one H200.", "PBEsol relaxation of the bulk, in our DFT code (2 atoms): 6 s on 16 vCPUs (AMD EPYC).", "PBEsol single point of the guest in the perfect crystal, in our DFT code (144 atoms): 39 s on one H200.", "PBEsol single point of the perfect supercell, in our DFT code (144 atoms): 38 s on one H200.", "RPBE relaxation of the bulk, in our DFT code (2 atoms): 6 s on 16 vCPUs (AMD EPYC).", "RPBE single point of the guest in the perfect crystal, in our DFT code (144 atoms): 42 s on one H200.", "RPBE single point of the perfect supercell, in our DFT code (144 atoms): 51 s on one H200.", "r²SCAN single point of the bicrystal with its guests, in our DFT code (258 atoms): 120 s on one H100.", "r²SCAN single points of the grains' perfect crystals, in our DFT code (2 atoms): 16 s on one H200.", "PBEsol single point of the bicrystal with its guests, in our DFT code (258 atoms): 63 s on one H100.", "PBEsol single points of the grains' perfect crystals, in our DFT code (2 atoms): 19 s on one H200.", "RPBE single point of the bicrystal with its guests, in our DFT code (258 atoms): 61 s on one H100.", "RPBE single points of the grains' perfect crystals, in our DFT code (2 atoms): 11 s on one H200.", "r²SCAN single point of the bicrystal, in our DFT code (262 atoms): 112 s on one H200.", "PBEsol single point of the bicrystal, in our DFT code (262 atoms): 50 s on one H200.", "RPBE single point of the bicrystal, in our DFT code (262 atoms): 58 s on one H200.", "r²SCAN transmission in our DFT code, 2 runs (386 to 388 atoms): 240 to 249 s each on one H100.", "PBEsol transmission in our DFT code, 2 runs (386 to 388 atoms): 205 to 246 s each on one H100.", "LAK transmission in our DFT code, 2 runs (386 to 388 atoms): 301 to 317 s each on one H100."]}